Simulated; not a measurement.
{"material": "amorphous Hf₆₇Y₃₃ oxynitride with 28% N", "nominal_atomic_percent": {"Hf": 25.67, "N": 17.27, "O": 44.41, "Y": 12.65}, "how_its_cells_were_made": "The learned potential PET-MAD-S 1.6 cooled 6 melts of about 100 atoms (starting temperature 4200 to 4500 K) at 92 to 880 K/ps, with its pressure corrected to DFT's, to 45% of their starting temperature, and then to 300 K in a few ps. VASP, in r²SCAN+rVV10 without spin, then relaxed each glass's atoms and volume at 0 K. Springs kept the hot anions from pairing. So fast a quench leaves more disorder than a real glass has, and the composition may really crystallise or unmix.", "cell": "Number 6 of 6. One cell's values scatter about the glass's.", "atoms_in_the_cell": {"Hf": 25, "N": 17, "O": 44, "Y": 13}, "structure": {"method": "A learned potential's quench, last relaxed in r²SCAN+rVV10 by our DFT code.", "cubic_cell_side_angstrom": 10.976, "positions_angstrom": {"Hf": [[7.35, 1.38, 0.09], [10.51, 10.8, 10.48], [10.38, 10.25, 6.21], [5.5, 10.01, 0.47], [10.13, 8.11, 8.2], [8.39, 7.86, 5.04], [10.54, 5.61, 2.32], [2.93, 3.7, 7.47], [9.98, 2.63, 2.12], [1.05, 2.7, 10.57], [8.75, 4.57, 4.61], [4.47, 5.83, 4.86], [10.8, 4.96, 7.74], [2.4, 9.57, 9.83], [8.71, 4.78, 0.13], [2.31, 6.83, 7.98], [2.39, 9.2, 5.96], [7.91, 10.37, 8.23], [8.53, 10.63, 2.93], [3.1, 1.22, 5.02], [0.77, 7.08, 10.9], [7.64, 5.72, 8.27], [5.11, 8.24, 7.05], [10.97, 2.43, 5.17], [4.83, 3.23, 10.78]], "N": [[3.92, 10.67, 10.38], [8.64, 9.16, 6.68], [3.25, 9.11, 7.98], [2.81, 2.99, 0.52], [0.62, 8.41, 6.71], [9.16, 6.5, 7.2], [9.92, 3.83, 6.22], [10.67, 3.83, 3.62], [9.76, 6.62, 0.71], [5.41, 1.6, 0.94], [8.35, 4.47, 2.22], [10.66, 3.93, 0.61], [0.46, 6.55, 8.99], [1.59, 5.35, 6.79], [3.46, 7.31, 6.0], [2.8, 7.67, 10.61], [1.44, 6.29, 1.91]], "O": [[5.9, 6.84, 8.17], [2.77, 5.27, 4.16], [6.91, 0.26, 3.85], [7.34, 6.11, 10.33], [7.08, 3.31, 10.57], [8.54, 8.9, 9.55], [6.52, 10.97, 9.84], [3.85, 1.73, 6.87], [7.37, 10.37, 1.16], [1.83, 9.86, 1.25], [1.86, 2.73, 5.78], [6.32, 8.12, 5.49], [1.28, 10.93, 5.46], [4.72, 2.04, 4.31], [0.12, 1.33, 0.92], [4.03, 10.32, 5.31], [5.21, 4.56, 3.26], [7.32, 6.02, 4.53], [2.13, 1.11, 3.23], [1.85, 8.59, 3.96], [8.24, 1.61, 1.89], [5.92, 8.05, 0.58], [9.94, 6.51, 4.14], [7.68, 8.55, 3.13], [4.41, 10.01, 2.16], [7.16, 4.08, 7.36], [9.19, 4.41, 9.09], [8.99, 1.06, 9.76], [10.21, 10.33, 8.29], [4.74, 7.26, 3.23], [7.51, 3.04, 4.77], [0.29, 8.9, 10.14], [9.78, 9.53, 4.31], [4.81, 5.1, 0.7], [1.07, 3.41, 8.66], [3.46, 5.41, 8.77], [7.02, 1.25, 7.54], [4.42, 2.81, 8.94], [6.05, 9.81, 7.69], [9.86, 1.2, 6.4], [10.15, 1.06, 3.58], [9.87, 9.95, 1.37], [4.45, 4.41, 6.3], [1.3, 0.58, 9.86]], "Y": [[8.75, 2.54, 7.82], [4.86, 6.64, 10.15], [2.99, 8.15, 2.06], [1.18, 6.55, 4.89], [5.6, 9.5, 3.93], [6.37, 2.47, 3.01], [6.46, 6.08, 2.4], [0.67, 10.37, 3.04], [3.11, 0.8, 1.3], [4.77, 0.45, 8.43], [8.28, 8.29, 0.59], [5.87, 2.7, 6.24], [3.06, 4.63, 2.13]]}}, "density": {"method": "The volume that VASP's r²SCAN+rVV10 gave after the learned potential's quench.", "known_error": "It was 4% from the measured density (root mean square) in 45 oxide glasses and dense films.", "g_per_cm3": 8.24}, "thermal_conductivity": {"method": "Calculated by the harmonic theory of Allen and Feldman, in r²SCAN+rVV10 without spin, by our plane-wave PAW DFT code. That relaxed the cell's atoms again at its volume, to 0.003 eV/Å, and found its force constants by perturbation theory, at 500 eV and Γ. They were interpolated to 4×4×4 wavevectors, with the long-ranged forces of the Born charges. A mode's diffusivity sums its couplings to the others by the heat flux, and we gave that sum's delta function a Gaussian's standard deviation of 1 meV, which is four spacings of the lower half of the modes. The modes have Bose–Einstein statistics, and the structure is frozen at every temperature. Anharmonicity, the long free paths of sound waves, any electrons' heat and a film's interfaces are left out.", "known_error": "It usually reads low, and it failed its check on films. For about 55 bulk oxide glasses at room temperature, it gave a median 0.8 of the measured value, and 0.65 to 1.1 for eight in ten. About a quarter of those were measured as diffusivities, which we multiplied by our own heat capacities. For 19 oxide and nitride films the median was 0.8 too, but that range was 0.5 to 1.6, and it predicted the changes between one laboratory's films no better than assuming none. In–Zn and In–Ga–Zn oxides read 0.45 to 0.75, and no oxide of Hf or Zr could be checked. Other temperatures are nearly unchecked, and the cold values can be much lower still, as Si₃N₄'s was at 100 K.", "at_300_k_w_per_m_k": 0.831, "along_x_y_and_z_at_300_k_w_per_m_k": [0.877, 0.815, 0.801], "by_temperature_w_per_m_k": {"100 K": 0.428, "150 K": 0.581, "200 K": 0.693, "250 K": 0.774, "300 K": 0.831, "400 K": 0.902, "500 K": 0.941, "600 K": 0.964}}, "dielectric_response": {"method": "Perturbation theory in r²SCAN+rVV10 by our DFT code, on a shifted 2×2×2 mesh, with the ions' part from the harmonic modes at Γ. One soft mode can dominate that part in a cell.", "known_error": "These weren't themselves checked against measurements. In 356 oxide cells both constants were a median 2% above those of a method in VASP, whose static constant erred by about 25% against measured oxides. That one was 1.6 to 1.8 times too high for five of nine films with much La or Zr, and only 0.4 to 0.6 of the four highest measured constants, those of Nb₂O₅, SrTa₂O₆, LaLuO₃ and a bismuth borate.", "electronic_dielectric_constant": 5.06, "static_dielectric_constant": 23.0, "mean_born_charges_e": {"Hf": 4.73, "N": -3.18, "O": -2.62, "Y": 3.94}}, "notes_on_the_results": {"remarks": ["2 of the 6 melts showed Bragg peaks at first, and ended amorphous only when cooled again, faster."]}, "run_times": ["r²SCAN+rVV10 relaxation, perturbation theory with a field and Allen–Feldman sums in our DFT code (99 atoms): 814 s on 16 vCPUs (AMD EPYC)."]}